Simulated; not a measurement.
{"formula": "V2CrPd6", "space_group": "Fmmm", "property": "electric field gradients and quadrupole couplings", "method": {"name": "r²SCAN", "program": "our DFT code", "known_error": "In our tests on 74 crystals, none a known magnet or with a U, 83 quadrupole couplings lay typically 10% from the measured ones, but small ones can be far off, and in four salts with nearly degenerate d orbitals Fe's Mössbauer splittings were mostly 1.6 to 3 times too large."}, "notes": ["The gradients are for atoms at rest. Vzz is the tensor's principal value of largest size. A coupling is the size of eQVzz/h, for the isotope's tabulated quadrupole moment Q (Stone, IAEA, INDC(NDS)-0833, 2021). A site's number counts its element's sites in the structure's order.", "The gradients are those of the magnetic state, whose order, uneven filling of the orbitals or slight distortion can give a site a gradient or an asymmetry that the structure's symmetry forbids. Where it makes a site's atoms differ, the largest is given. An NQR line leaves out the hyperfine field of that order, which would split it.", "The remaining notes are on the crystal's structure and ground state.", "r²SCAN puts the magnetic metals Cr, Fe and Co too low in energy beside many of their compounds, so one that has been made can seem unstable, most of all where that element is among its competing phases.", "r²SCAN can give a metal moments that are too large, or that the real one lacks, and can choose the wrong order."], "caution": "Some of these results are doubtful; see the notes after them.", "values": {"sites": {"V": {"Vzz_1e21_V_per_m2": -1.83, "asymmetry": 0.17, "Vzz_axis": "along b", "isotope": "51V", "quadrupole_coupling_size_MHz": 2.29, "highest_NQR_line_MHz": 0.49}, "Cr": {"Vzz_1e21_V_per_m2": 0.74, "asymmetry": 0.08, "isotope": "53Cr", "quadrupole_coupling_size_MHz": 2.67, "highest_NQR_line_MHz": 1.34}, "Pd1": {"Vzz_1e21_V_per_m2": 3.86, "asymmetry": 0.18, "isotope": "105Pd", "quadrupole_coupling_size_MHz": 61.6, "highest_NQR_line_MHz": 18.4}, "Pd2": {"Vzz_1e21_V_per_m2": 4.69, "asymmetry": 0.26, "isotope": "105Pd", "quadrupole_coupling_size_MHz": 74.8, "highest_NQR_line_MHz": 22.2}}}, "structure": {"cell": {"a": 3.887, "b": 11.578, "c": 11.674}, "sites": [["V", "8i", 0, 0, 0.3341], ["Cr", "4a", 0, 0, 0], ["Pd", "8h", 0, 0.3389, 0], ["Pd", "16m", 0, 0.1599, 0.1673]], "relaxed_in": "r²SCAN", "starting_structure": "a calculated one from the Alexandria database"}, "ground_state": {"method": "r²SCAN", "program": "our DFT code", "energy_above_hull_meV_per_atom": 15, "magnetic_order": "antiferromagnetic"}, "notes_on_the_results": {"notes": ["By Löwdin's projections, V's d orbitals hold 3.74 electrons, and dxy + dx²−y² − (dxz + dyz)/2 − dz² is +0.02, with z along the axis of Vzz. These counts move charge from anions to cations, so they compare only between sites with like neighbours, and to about 0.03 electron. A positive imbalance makes Vzz more positive, but uneven p orbitals, which aren't counted, often outweigh it.", "The gradient at Pd1 and Pd2 is what is left of large parts that cancel. In our repeats of gradients over 0.3 × 10²¹ V/m² that passed our other checks, our DFT code's and VASP's sizes differed by over a quarter at 3 of 36 sites of Pd and 12 of 55 of Pt.", "At Cr, Pd1 and Pd2, a coarser mesh of k-points may change the gradient by up to a quarter, or by 0.04 × 10²¹ V/m² where it is small."]}, "run_times": {"this_property": ["Our DFT code, r²SCAN single point with electric field gradients, 2 runs (18 atoms, spin-polarised): 47 s (324 k-points) and 90 s (704 k-points) on 16 vCPUs (AMD EPYC).", "Our DFT code, r²SCAN single point (18 atoms, 324 k-points, spin-polarised): 63 s on 16 vCPUs (AMD EPYC).", "Together these used 53 vCPU-minutes."]}}